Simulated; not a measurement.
{"formula": "Pd14AuZn", "space_group": "Amm2", "property": "orbital make-up of the electronic states", "method": {"name": "r²SCAN, with Löwdin's projections of the states", "program": "our DFT code", "known_error": "In our tests on 61 crystals, our DFT code and VASP agreed within 0.05 eV on a centre and 1 point on a share nine times in ten, but another choice of orbitals often changes a share by 10 to 60% of itself, and typically moves a centre by 0.1 eV, or by 0.3 for an early metal's d and 0.7 for a metal's p."}, "notes": ["Our DFT code projects the states on free atoms' orbitals, made orthogonal by Löwdin's method, and our own script averages over energy, so counts and shares are approximate.", "A shell's centre is the mean energy of the middle 80% of its filled states, over all its element's atoms, and its marks are the means around their 10% and 90% points. Its count includes its share of the bonds, so a formally empty shell has one too.", "In our tests against measurement (in arXiv:1505.05245 and arXiv:2007.11150), r²SCAN put the d states of Zn and Cd 1.6 to 3.2 eV too high.", "Energies are from the Fermi level, and states are counted down to −12 eV, or −17 for Zn 3d. A shell may have gaps between its marks, so its centre is a mean and needn't be a level. Weight in a distant band can pull a mark far out, and the centre too.", "Densities of states are of both spins, and are converged to about 5%, except beside narrow peaks and in dips. Those at the Fermi level are averaged over about 0.1 eV, so beside a steep edge they take in its tail.", "The rest of the states lies in shells that aren't named, such as most elements' outer s, or in no orbital, as between the atoms. Most metals' empty p shells aren't projected on, so their neighbours' counts and shares take in part of that weight.", "These states are calculated without spin–orbit coupling, which would split Au 5d."], "caution": "The crystal's structure or ground state is in some doubt; see the notes after the results.", "values": {"filled_shells": {"Pd 4d": {"electrons_per_atom": 9.3, "centre_eV": -2.5, "lower_mark_eV": -4.6, "upper_mark_eV": -0.5}, "Au 5d": {"electrons_per_atom": 9.7, "centre_eV": -4.29, "lower_mark_eV": -5.6, "upper_mark_eV": -1.5}, "Zn 3d": {"electrons_per_atom": 10.0, "centre_eV": -7.02, "lower_mark_eV": -7.1, "upper_mark_eV": -6.4}}, "states_at_the_fermi_level_per_eV_per_atom": 1.08, "mean_states_per_eV_per_atom_in_ranges_from_the_fermi_level": {"−1.5 to 0 eV": 1.7, "−0.3 to 0 eV": 1.52, "0 to 0.3 eV": 0.97, "0 to 1.5 eV": 0.41}, "shares_at_the_fermi_level_percent": {"Pd 4d": 91, "Au 5d": 2, "the rest": 7}, "states_at_the_fermi_level_per_eV_per_atom_of_its_element": {"Pd 4d": 1.12, "Au 5d": 0.29, "Zn 3d": 0.005}}, "structure": {"cell": {"a": 9.096, "b": 5.524, "c": 9.569}, "sites": [["Pd", "2a", 0, 0, 0], ["Pd", "2a", 0, 0, 0.5004], ["Pd", "4c", 0.2477, 0, 0.1659], ["Pd", "4c", 0.2531, 0, 0.6678], ["Pd", "4d", 0, 0.2493, 0.7504], ["Pd", "4e", 0.5, 0.2488, 0.0819], ["Pd", "8f", 0.2514, 0.2473, 0.9163], ["Au", "2b", 0.5, 0, 0.3313], ["Zn", "2b", 0.5, 0, 0.8324]], "relaxed_in": "r²SCAN", "starting_structure": "a calculated one from the Alexandria database"}, "ground_state": {"method": "r²SCAN", "program": "our DFT code", "energy_above_hull_meV_per_atom": 25, "magnetic_order": "ferromagnetic", "kind_of_order_is_decided_in_this_method": false}, "notes_on_the_results": {"notes": ["Within 1.5 eV of the Fermi level the density of states, per eV and atom and averaged over about 0.1 eV, is highest (1.98) at −0.35 eV. Within 1.5 eV of the Fermi level it is lowest (0.24) at +0.85 eV.", "The remaining notes are on the crystal's structure and ground state.", "The magnetic order is undecided, since the lowest states are too close to rank with confidence. DFT often gives a metal weak moments that the real one lacks, so this one's may not be real."]}, "run_times": {"this_property": ["Our DFT code, r²SCAN single point with density of states (16 atoms, 256 k-points, 1,568-point k-mesh for the density of states, spin-polarised): 7.2 min on 16 vCPUs (Intel Xeon)."]}}